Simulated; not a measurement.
{"formula": "La5Ag2Sb", "space_group": "I4/mcm", "property": "Bader charges", "method": {"name": "r²SCAN, with Bader's analysis of the density", "program": "our DFT code", "known_error": "In our tests on over 100 crystals, our DFT code's and VASP's mean charges of an element differed by 0.01 e in the median, and by about 0.3 e at most, in perchlorates, where our DFT code's match a calculation with all the electrons."}, "notes": ["Sites are numbered by element in the order of the structure's list, and are given only where an element's atoms differ by 0.05 e or more.", "A Bader charge is not an oxidation state: in a salt it's usually smaller, and in an alloy it also counts how the atoms share the space.", "Our own script averages the atoms' charges, and gives any maximum of the density on a bond between two like atoms of a non-metal or metalloid to those atoms.", "Electrons between the atoms, as in an electride, count as an atom's unless the density has a maximum there.", "The values leave out spin–orbit coupling."], "caution": "The crystal's structure or ground state is in some doubt; see the notes after the results.", "values": {"mean_charges_e": {"La": 1.0, "Ag": -1.55, "Sb": -1.89}, "charges_of_unlike_sites_e": {"La1": 1.12, "La2": 0.97}, "mean_basin_volumes_Å3": {"La": 28.4, "Ag": 32.2, "Sb": 42.5}}, "structure": {"cell": {"a": 8.601, "c": 13.449}, "sites": [["La", "4c", 0, 0, 0], ["La", "16l", 0.1584, 0.6584, 0.149], ["Ag", "8h", 0.37, 0.87, 0], ["Sb", "4a", 0, 0, 0.25]], "relaxed_in": "r²SCAN", "starting_structure": "a calculated one from the Alexandria database"}, "ground_state": {"method": "r²SCAN", "program": "our DFT code", "energy_above_hull_meV_per_atom": 41, "magnetic_order": "ferromagnetic"}, "notes_on_the_results": {"notes": ["The remaining notes are on the crystal's structure and ground state.", "DFT often gives a metal weak moments that the real one lacks, so this one's may not be real."]}, "run_times": {"this_property": ["Our DFT code, r²SCAN single point with Bader charges (16 atoms, 200 k-points, spin-polarised): 1.8 min on 16 vCPUs (Intel Xeon)."]}}